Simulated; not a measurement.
{"conductor": "Mo (bcc)", "boundary": "Σ19 (532)[-111] symmetric tilt boundary", "disorientation_deg": 46.8, "series": ["The resistance of grain boundaries in Mo (bcc): symmetric tilt about [-111]", "The resistance of the Σ19 (532)[-111] symmetric tilt boundary in cubic conductors"], "method": "Landauer transmission at zero bias between two semi-infinite perfect crystals, from plane-wave PAW DFT in our DFT code, in r²SCAN, PBEsol and LAK (the meta-GGA of Lebeda, Aschebrock and Kümmel), all on one structure. The junction's potential comes from a slab of 107 atoms, with about 15 Å or more of each crystal, k-points that span 38 Å or more, a Gaussian smearing of 0.1 eV and no search for lower electronic states. The program then solved that slab again with Fermi–Dirac occupations at 300 K, on k-points that it chose for an error of 1% in the resistance (384 inequivalent ones in r²SCAN, where the table of runs counts the first run's). Each crystal's potential comes from a bulk run of its own. The plane waves fade out smoothly around 450 eV in r²SCAN, 300 eV in PBEsol and 570 eV in LAK. The conductance per area, G, is averaged over the electrons' energies at 300 K, with the atoms at rest, and is summed over 847 inequivalent k-points in r²SCAN, which the program refined. With G₁ and G₂ the perfect crystals' ballistic conductances, the specific resistance is 1/G − (1/G₁ + 1/G₂)/2, a formula that takes the arriving electrons' directions to be randomised. 1 fΩ m² is 10⁻¹⁵ Ω m².", "structure_found_by": "The clean boundary is flat, ordered and at 0 K. 1,714 trials on interatomic potentials, ranked by the learned potential PET-MAD, proposed its forms. r²SCAN relaxed the best in a periodic bicrystal, whose boundaries are about 13 Å apart, and this is the lowest that ended soundly, or the simplest that ties with it. It was then set between two perfect crystals at r²SCAN's lattice, which were held at the offset of that bicrystal's grains, and r²SCAN relaxed the 25 Å between them again, in a slab with about 7 Å or more of each.", "tests": "On 15 ordered grain boundaries in 11 conductors, 25 Å of each crystal in the slab changed the resistance by at most 0.5%. Relaxing a region about 10 Å thicker around each of those boundaries changed its resistance by at most 2%. As a second code, SIESTA with TBtrans repeated 200 of our smaller ordered boundaries in PBEsol, on the same structures and by the same formula. Of those, 95 had a guest, and 183 were drawn at random. It gave no result on 2 more. Our DFT code's whole resistance differed from SIESTA's by a median 1.3%, and by at most 20%.", "lab_check": "This method missed its lab check. As a share of what measured polycrystals show for each boundary crossed, which is itself uncertain by up to twofold, the median resistance of clean coincidence boundaries was about 90% in Al, 20% in Cu and 20% in Ni. Against less certain measurements it was about 50% in Au and 80% in Mo. Aluminium's coherent twin resisted 9 times as much as in its one measurement, in each of two programs. Earlier studies by this method missed too, as real boundaries in bulk metals resisted more than the calculated ones.", "doubts": ["Some of these results are doubtful; see the notes after them."], "results": {"r²SCAN": {"specific_resistance_fOhm_m2": 0.766, "conductance_per_fOhm_m2": 0.6242, "perfect_crystal's_ballistic_conductance_per_fOhm_m2": 1.2, "percent_of_channels_reflected": 47.8, "program's_estimate_of_the_k_sum's_error_in_the_conductance_percent": 0.7}, "PBEsol": {"specific_resistance_fOhm_m2": 0.744, "conductance_per_fOhm_m2": 0.6447, "perfect_crystal's_ballistic_conductance_per_fOhm_m2": 1.24, "percent_of_channels_reflected": 48.0, "program's_estimate_of_the_k_sum's_error_in_the_conductance_percent": 0.7}, "LAK": {"specific_resistance_fOhm_m2": 0.794, "conductance_per_fOhm_m2": 0.6007, "perfect_crystal's_ballistic_conductance_per_fOhm_m2": 1.15, "percent_of_channels_reflected": 47.7, "program's_estimate_of_the_k_sum's_error_in_the_conductance_percent": 0.7}}, "range_across_methods_as_percent_of_their_mean": 6.5, "resistivity_that_one_such_boundary_across_a_line_every_10_nm_would_add_uOhm_cm": {"r²SCAN": 7.66, "PBEsol": 7.44, "LAK": 7.94}, "copper_calculated_likewise": {"boundary": "Σ5 (210)[001] symmetric tilt boundary", "specific_resistance_fOhm_m2": {"r²SCAN": 0.142, "PBEsol": 0.14, "LAK": 0.146}, "this_boundary's_over_that": {"r²SCAN": 5.4, "PBEsol": 5.3, "LAK": 5.4}}, "the_boundary": {"about": "In r²SCAN, for the clean boundary in the periodic bicrystal. A bond joins atoms within 3.8 Å. An atom is disturbed if its neighbours lie, as a root mean square, over a tenth of the shortest bond from their places in either grain.", "lattice_constants_A": [3.151, 3.151, 3.151], "energy_J_m2": 1.785, "excess_volume_A3_per_A2": 0.19, "repeat's_area_A2": 30.6, "the_boundary's_plane_is": "no mirror or glide plane", "disturbed_atoms_per_nm2": 29.4, "net_bonds_missing_per_nm2": 6.5, "shortest_distances_A": {"bicrystal": {"Mo–Mo": 2.5}, "bulk": {"Mo–Mo": 2.73}}}, "its_electrons": {"method": "r²SCAN", "percent_reflected_at_0.15_eV_below_the_Fermi_level_at_it_and_0.15_eV_above": [47, 48, 49], "least_and_most_Bader_charge_e": {"between_the_crystals": {"Mo": [-0.09, 0.05]}, "in_the_lower_crystal": {"Mo": 0.0}}}, "structure": {"repeat_in_the_plane_A": [[2.7287, 0.0, 0.0], [-0.9096, 11.2137, 0.0]], "lower_crystal": {"fills_the_heights_below_A": 0.446, "vectors_A": [[2.7287, 0.0, 0.0], [-0.9096, 11.2137, 0.0], [0.0, -4.4265, 0.5111]], "atoms_A": [["Mo", 1.304, 6.81, 6.323]]}, "atoms_between_A": [["Mo", -0.508, 10.65, 0.701], ["Mo", 2.213, 6.216, 1.205], ["Mo", 2.21, 1.794, 1.721], ["Mo", 1.305, 8.574, 2.226], ["Mo", 1.293, 4.149, 2.749], ["Mo", 0.39, 10.947, 3.248], ["Mo", 0.396, 6.503, 3.758], ["Mo", 0.384, 2.094, 4.287], ["Mo", -0.511, 8.875, 4.763], ["Mo", 2.199, 4.44, 5.325], ["Mo", 2.211, 0.046, 5.804], ["Mo", 1.309, 6.786, 6.291], ["Mo", 1.292, 2.4, 6.877], ["Mo", 0.399, 9.182, 7.281], ["Mo", 0.382, 4.713, 7.933], ["Mo", 0.396, 0.361, 8.365], ["Mo", -0.51, 7.066, 8.775], ["Mo", 2.22, 2.691, 9.51], ["Mo", 1.316, 9.493, 9.765], ["Mo", 1.335, 4.961, 10.634], ["Mo", 1.311, 0.603, 10.947], ["Mo", 0.369, 7.354, 11.143], ["Mo", 0.478, 2.875, 12.208], ["Mo", -0.532, 9.646, 12.245], ["Mo", 1.354, 7.316, 13.441], ["Mo", 2.261, 0.618, 13.591], ["Mo", -0.384, 4.86, 13.937], ["Mo", -0.366, 9.436, 14.86], ["Mo", 0.506, 2.636, 15.113], ["Mo", 0.507, 7.004, 15.821], ["Mo", 1.409, 0.31, 16.229], ["Mo", 1.402, 4.665, 16.665], ["Mo", 1.445, 9.131, 17.323], ["Mo", 2.315, 2.346, 17.73], ["Mo", -0.393, 6.738, 18.297], ["Mo", -0.402, 11.207, 18.79], ["Mo", 0.498, 4.391, 19.271], ["Mo", 0.516, 8.825, 19.836], ["Mo", 1.407, 2.048, 20.304], ["Mo", 1.419, 6.456, 20.835], ["Mo", 1.418, 10.901, 21.346], ["Mo", 2.321, 4.102, 21.849], ["Mo", -0.395, 8.53, 22.376], ["Mo", 0.502, 1.747, 22.874], ["Mo", 0.506, 6.168, 23.392], ["Mo", 0.51, 10.595, 23.9], ["Mo", 1.42, 3.81, 24.411], ["Mo", 1.422, 8.238, 24.924], ["Mo", 2.338, 1.453, 25.426]], "upper_crystal": {"fills_the_heights_above_A": 25.684, "vectors_A": [[-2.7287, 0.0, 0.0], [0.9096, -11.2137, 0.0], [0.0, 4.4265, 0.5111]], "atoms_A": [["Mo", 0.515, 4.403, 19.295]]}}, "notes_on_the_results": {"doubts": ["In the transmission's longer slab r²SCAN leaves a force of 0.10 eV/Å on a relaxed atom."]}, "run_times": ["r²SCAN relaxation between two leads, in our DFT code (77 atoms): 17 s on one H200.", "r²SCAN transmission in our DFT code (107 atoms): 555 s on one H200.", "PBEsol transmission in our DFT code (107 atoms): 306 s on one H200.", "LAK transmission in our DFT code (107 atoms): 1,275 s on one H200."]}